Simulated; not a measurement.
{"formula": "TiTa3B8", "space_group": "P6/mmm", "property": "Bader charges", "method": {"name": "r²SCAN, with Bader's analysis of the density", "program": "our DFT code", "known_error": "In our tests on over 100 crystals, our DFT code's and VASP's mean charges of an element differed by 0.01 e in the median, and by about 0.3 e at most, in perchlorates, where our DFT code's match a calculation with all the electrons."}, "notes": ["A Bader charge is not an oxidation state: in a salt it's usually smaller, and in an alloy it also counts how the atoms share the space.", "Our own script averages the atoms' charges, and gives any maximum of the density on a bond between two like atoms of a non-metal or metalloid to those atoms.", "Electrons between the atoms, as in an electride, count as an atom's unless the density has a maximum there.", "The values leave out spin–orbit coupling."], "structure": {"cell": {"a": 3.078, "c": 13.107}, "sites": [["Ti", "1a", 0, 0, 0], ["Ta", "1b", 0, 0, 0.5], ["Ta", "2e", 0, 0, 0.2486], ["B", "4h", "1/3", "2/3", 0.1203], ["B", "4h", "1/3", "2/3", 0.3736]], "relaxed_in": "r²SCAN", "starting_structure": "a calculated one, made by putting other elements into a structure from the Materials Project or the Crystallography Open Database and relaxing it with the learned potential PET-OMat"}, "values": {"mean_charges_e": {"Ti": 1.51, "Ta": 1.53, "B": -0.76}, "mean_basin_volumes_Å3": {"Ti": 8.3, "Ta": 11.3, "B": 8.2}}, "ground_state": {"method": "r²SCAN", "program": "our DFT code", "energy_above_hull_meV_per_atom": 39, "magnetic_order": "none"}, "run_times": {"this_property": ["Our DFT code, r²SCAN single point with Bader charges (12 atoms, 1,024 k-points): 31 s on 4 vCPUs (AMD EPYC)."]}}